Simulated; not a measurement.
{"formula": "ZrNiIr", "space_group": "P6_3/mmc", "property": "optical response and colour of a metal", "method": {"name": "r²SCAN", "program": "dft", "known_error": "In our tests on 21 metals, its reflectance near 633 nm missed the measured one by 4 percentage points in the median, but by 19 to 28 in copper, TiN and AuAl₂, and in an earlier test by 38 in VN."}, "notes": ["The spectrum is that of independent particles, without local fields or spin–orbit coupling. The free electrons' damping isn't calculated, but taken as 0.1 eV. The transitions between bands are smeared by 0.1 eV, and their lifetimes, which would smooth peaks and dips, are left out.", "A reflectance is a flat surface's at normal incidence, and the colour is that of its mirror reflection in daylight. They and ε are means over polarisations. The film is free-standing and has that mean ε, and the sunlight is AM1.5G. The sphere is far smaller than the wavelength, and a value for a range is a mean over photon energy. The dip is the lowest clear local minimum from 390 to 750 nm, and its place is only rough.", "The lowest plasmon is taken as the first energy at which ε₁ rises through zero with an ε₂ under 2, or under 5 if that zero is sharp. The strongest peak of energy loss can lie far higher. Over 8 eV ε₁ often grazes zero, so the plasmon can be many eV wide, and another zero could have counted. Its energy hasn't been tested against measurement."], "values": {"unscreened_plasma_energy_of_free_electrons_eV": 4.44, "least_unscreened_plasma_energy_over_polarisations_eV": 4.18, "polarisation_of_plasmon_and_onset": "along c", "lowest_plasmon_eV": 8.34, "interband_onset_eV": null, "reflectance_percent": {"450 nm": 48, "550 nm": 52, "633 nm": 54, "650 nm": 54}, "permittivity_at_633_nm": {"ε1": 4.6, "ε2": 24}, "dip_in_reflectance": {"wavelength_nm": 460, "reflectance_percent": 47}, "interband_ε2": {"0.5 eV": 44, "0.75 eV": 28, "1 eV": 18, "1.25 eV": 19, "1.5 eV": 26, "2 eV": 24, "3 eV": 18, "5 eV": 12}, "colour_CIELAB": {"L*": 77, "a*": 1, "b*": 4, "C*": 4}, "sunlight_absorbed_by_an_opaque_piece_percent": 45, "daylight_through_a_10_nm_film_percent": 21, "width_of_hyperbolic_range_eV": 0.0, "absorption_of_a_small_sphere_in_water_um2_per_um3": {"400 to 700 nm": 11, "700 to 1350 nm": 5.1}, "mean_interband_ε2_from_800_to_2500_nm": 25}, "structure": {"cell": {"a": 4.354, "c": 5.468}, "sites": [["Zr", "2c", "1/3", "2/3", 0.25], ["Ni", "2d", "1/3", "2/3", 0.75], ["Ir", "2a", 0, 0, 0]], "relaxed_in": "r²SCAN", "starting_structure": "a calculated one from the Open Quantum Materials Database"}, "ground_state": {"method": "r²SCAN", "program": "dft", "energy_above_hull_meV_per_atom": 0, "magnetic_order": "none"}, "notes_on_the_results": {"notes": ["The DFT code found the electrons' ground state again for the spectrum, with its own PAW datasets, at the structure that an earlier build had relaxed. The spectrum's ε₁ includes, at each photon energy, the part from the empty bands above those that are summed, and from the atoms' cores where their datasets allow that.", "The free electrons' plasma energy is 4.44 eV (4.2 across c and 4.9 along c). The plasmon is given for light polarised along c, where the crystal conducts best. That polarisation's ε₁ first rises through zero at 1.42 eV, but with an ε₂ of 15 that is too damped to count as a plasmon. The lowest zero that is sharp, or has little loss, is the plasmon at 8.34 eV.", "Up to 8 eV, the mean ε₂ of the transitions between bands has a local peak of 29 at 1.7 eV. For light polarised along c, the ε₂ of the transitions between bands is already over 1 at 0.3 eV, the lowest energy that is looked at, so no onset is given. A clear window, in which it stays under 1 just above the plasmon, is looked for only where the plasmon lies under 5 eV.", "At 633 nm, depending on the polarisation, it reflects 57% across c and 48% along c, a contrast of 9 points.", "The absorption of a small sphere of it in water has no strong, clear peak between 0.5 and 5 eV, but rises to 46 μm² per μm³ by 5 eV. The sphere's plasmon needs ε₁ near −3.5 and a small ε₂.", "From 3.64 eV to 4.13 eV, ε₁ is negative for one polarisation and positive for another, and that is the widest of several such stretches. But to count as hyperbolic it has to be larger in size than ε₂ in both, and no such range is 0.05 eV wide. Within that stretch it comes nearest at 4.00 eV, where ε is 3.2 + 20i across c and −1.3 + 16i along c."]}, "run_times": {"this_property": ["r²SCAN single point with independent-particle optics (6 atoms, 800 k-points, 59 empty bands, k·p interpolation between the k-points): 32 s on 16 vCPUs (Intel Xeon)."]}}